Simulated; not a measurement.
{"formula": "Ti4SnC2P", "space_group": "P-6m2", "property": "optical response and colour of a metal", "method": {"name": "r²SCAN", "program": "dft", "known_error": "In our tests on 21 metals, its reflectance near 633 nm missed the measured one by 4 percentage points in the median, but by 19 to 28 in copper, TiN and AuAl₂, and in an earlier test by 38 in VN."}, "notes": ["The spectrum is that of independent particles, without local fields or spin–orbit coupling. The free electrons' damping isn't calculated, but taken as 0.1 eV. The transitions between bands are smeared by 0.1 eV, and their lifetimes, which would smooth peaks and dips, are left out.", "A reflectance is a flat surface's at normal incidence, and the colour is that of its mirror reflection in daylight. They and ε are means over polarisations. The film is free-standing and has that mean ε, and the sunlight is AM1.5G. The sphere is far smaller than the wavelength, and a value for a range is a mean over photon energy. The dip is the lowest clear local minimum from 390 to 750 nm, and its place is only rough.", "The lowest plasmon is taken as the first energy at which ε₁ rises through zero with an ε₂ under 2, or under 5 if that zero is sharp. The strongest peak of energy loss can lie far higher. Over 8 eV ε₁ often grazes zero, so the plasmon can be many eV wide, and another zero could have counted. Its energy hasn't been tested against measurement."], "values": {"unscreened_plasma_energy_of_free_electrons_eV": 3.0, "least_unscreened_plasma_energy_over_polarisations_eV": 1.73, "polarisation_of_plasmon_and_onset": "across c", "lowest_plasmon_eV": 16.28, "interband_onset_eV": null, "reflectance_percent": {"450 nm": 44, "550 nm": 47, "633 nm": 53, "650 nm": 54}, "permittivity_at_633_nm": {"ε1": 2.2, "ε2": 19}, "dip_in_reflectance": {"wavelength_nm": 460, "reflectance_percent": 44}, "interband_ε2": {"0.5 eV": 55, "0.75 eV": 32, "1 eV": 27, "1.25 eV": 28, "1.5 eV": 31, "2 eV": 19, "3 eV": 16, "5 eV": 11}, "colour_CIELAB": {"L*": 75, "a*": 3, "b*": 4, "C*": 5}, "sunlight_absorbed_by_an_opaque_piece_percent": 47, "daylight_through_a_10_nm_film_percent": 27, "width_of_hyperbolic_range_eV": 0.0, "absorption_of_a_small_sphere_in_water_um2_per_um3": {"400 to 700 nm": 13, "700 to 1350 nm": 4.4}, "mean_interband_ε2_from_800_to_2500_nm": 31}, "structure": {"cell": {"a": 3.178, "c": 12.576}, "sites": [["Ti", "2g", 0, 0, 0.3652], ["Ti", "2h", "1/3", "2/3", 0.1847], ["Sn", "1a", 0, 0, 0], ["C", "2i", "2/3", "1/3", 0.2715], ["P", "1d", "1/3", "2/3", 0.5]], "relaxed_in": "r²SCAN", "starting_structure": "a calculated one from the Open Quantum Materials Database"}, "ground_state": {"method": "r²SCAN", "program": "dft", "energy_above_hull_meV_per_atom": 22, "magnetic_order": "none"}, "notes_on_the_results": {"notes": ["The free electrons' plasma energy is 3.00 eV (3.5 across c and 1.7 along c). The plasmon is given for light polarised across c, where the crystal conducts best. That polarisation's ε₁ first rises through zero at 0.81 eV, but with an ε₂ of 27 that is too damped to count as a plasmon. The lowest zero that is sharp, or has little loss, is the plasmon at 16.28 eV.", "For light polarised across c, the ε₂ of the transitions between bands is already over 1 at 0.3 eV, the lowest energy that is looked at, so no onset is given. A clear window, in which it stays under 1 just above the plasmon, is looked for only where the plasmon lies under 5 eV.", "At 633 nm, by axis, ε is −1.8 + 18i across c and 10 + 23i along c. Depending on the polarisation, it reflects 54% across c and 51% along c, a contrast of 3 points.", "The absorption of a small sphere of it in water has no strong, clear peak between 0.5 and 5 eV, but rises to 47 μm² per μm³ by 5 eV. The sphere's plasmon needs ε₁ near −3.5 and a small ε₂.", "From 3.96 eV to 5.36 eV, ε₁ is negative for one polarisation and positive for another, and that is the widest of several such stretches. But to count as hyperbolic it has to be larger in size than ε₂ in both, and no such range is 0.05 eV wide. Within that stretch it comes nearest at 4.65 eV, where ε is −3.1 + 12i across c and 3.8 + 14i along c."]}, "run_times": {"this_property": ["r²SCAN single point with independent-particle optics (8 atoms, 784 k-points, 93 bands, k·p interpolation between the k-points): 65 s on 4 vCPUs (AMD EPYC)."]}}